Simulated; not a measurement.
{"formula": "LaFeRu", "space_group": "Imma", "property": "electric field gradients and quadrupole couplings", "method": {"name": "r²SCAN", "program": "dft", "known_error": "In our tests on 74 crystals, none a known magnet or with a U, 83 quadrupole couplings lay typically 10% from the measured ones, but small ones can be far off, and in four salts with nearly degenerate d orbitals Fe's Mössbauer splittings were mostly 1.6 to 3 times too large."}, "notes": ["The gradients are for atoms at rest. Vzz is the tensor's principal value of largest size. A coupling is the size of eQVzz/h, for the isotope's tabulated quadrupole moment Q (Stone, IAEA, INDC(NDS)-0833, 2021).", "The remaining notes are on the crystal's structure and ground state.", "r²SCAN puts the magnetic metals Cr, Fe and Co too low in energy beside many of their compounds, so one that has been made can seem unstable, most of all where that element is among its competing phases.", "r²SCAN can give a metal moments that are too large, or that the real one lacks, and can choose the wrong order."], "caution": "Some of these results are doubtful; see the notes after them.", "structure": {"cell": {"a": 5.151, "b": 5.756, "c": 7.477}, "sites": [["La", "4e", 0, 0.25, 0.6274], ["Fe", "4c", 0.25, 0.25, 0.25], ["Ru", "4a", 0, 0, 0]], "relaxed_in": "r²SCAN", "starting_structure": "a calculated one from the Alexandria database"}, "values": {"sites": {"La": {"Vzz_1e21_V_per_m2": -7.52, "asymmetry": 0.62, "Vzz_axis": "at 60° to its shortest bond (to Ru)", "isotope": "139La", "quadrupole_coupling_size_MHz": 37.5, "highest_NQR_line_MHz": 7.7}, "Fe": {"Vzz_1e21_V_per_m2": -5.21, "asymmetry": 0.6}, "Ru": {"Vzz_1e21_V_per_m2": -9.01, "asymmetry": 0.55, "isotope": "101Ru", "quadrupole_coupling_size_MHz": 100, "highest_NQR_line_MHz": 28.6}}}, "ground_state": {"method": "r²SCAN", "program": "dft", "energy_above_hull_meV_per_atom": 108, "magnetic_order": "antiferromagnetic", "kind_of_order_is_decided_in_this_method": false}, "notes_on_the_results": {"notes": ["At Fe and Ru, a coarser mesh of k-points may change the gradient by up to a quarter, or by 0.04 × 10²¹ V/m² where it is small.", "The gradients are those of the magnetic state, whose order, uneven filling of the orbitals or slight distortion can give a site a gradient or an asymmetry that the structure's symmetry forbids. Where it makes a site's atoms differ, the largest is given. Vzz runs from −9.01 to −8.13 at Ru. An NQR line leaves out the hyperfine field of that order, which would split it.", "The remaining notes are on the crystal's structure and ground state.", "The magnetic order is undecided, since the lowest states are too close to rank with confidence.", "In its magnetic order, a distortion shifts atoms by up to 0.01 Å, which is averaged out in the structure that is given."]}, "run_times": {"this_property": ["r²SCAN single point with electric field gradients, 2 runs (12 atoms, spin-polarised): 61 s (420 k-points) and 2.1 min (1,029 k-points) on 16 vCPUs (Intel Xeon)."]}}